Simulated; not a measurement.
{"series": "Permittivity and gap: perovskite SrTiO₃ with n times 1 Ga for Ti and 1 interstitial H, in the lowest arrangement found, stress-free", "what_changes": "the share", "about": "These values are gathered from the members' own records, and the series may have further members that aren't given here. A pair of members is compared in the methods that have both. The methods disagree on it if two put it in opposite orders, each by more than any stated margin, and it's otherwise too close to tell if one is within that margin. Signs are counted likewise. A percentage is null where the mean size is within the margin. Agreement between methods doesn't show that they're right.", "quantities": [{"quantity": "1000 over the mean static permittivity"}, {"quantity": "the permittivity between fields of ±1 MV/cm along the most polarisable axis", "methods_and_checks": [{"for": ["n = 0"], "about": "DFT in VASP at 0 K, in small ordered cells, from structures that the learned potential PET-MAD proposed. Each functional has its own relaxations. Of the checks against measurements that bear on such cells, r²SCAN+rVV10 passed none and missed 1, as the members' records say."}, {"for": ["n = 1 in 8 formula units, Sr₈Ti₇GaHO₂₄", "n = 1 in 4 formula units, Sr₄Ti₃GaHO₁₂"], "about": "DFT in VASP at 0 K, in small ordered cells, from structures that the learned potential PET-MAD proposed. Each functional has its own relaxations. Of the checks against measurements that bear on such cells, r²SCAN+rVV10 passed none and missed 1, as the members' records say. A doped cell is one arrangement in one shape of cell, either of which can decide the sign of a change."}], "members": [{"member": "n = 0", "note": "The field switches it in r²SCAN+rVV10 and PBEsol. Its own record lists a doubt.", "PBEsol": 267.0, "LDA": 195.0}, {"member": "n = 1 in 8 formula units, Sr₈Ti₇GaHO₂₄", "note": "The field switches it in PBEsol. Its own record lists a doubt.", "PBEsol": 177.0, "LDA": 140.0}, {"member": "n = 1 in 4 formula units, Sr₄Ti₃GaHO₁₂", "note": "Its own record lists a doubt.", "PBEsol": 116.0, "LDA": 86.4}], "agreement": {"margin": 5.8, "all methods": {"on_each_member's_sign": {"agree": 3, "disagree": 0}, "on_each_pair's_order": {"agree": 3, "disagree": 0}}}}, {"quantity": "the gap, in eV", "methods_and_checks": [{"for": ["n = 0"], "about": "DFT in VASP at 0 K, in small ordered cells, from structures that the learned potential PET-MAD proposed. Each functional has its own relaxations, but for the hybrids and any G₀W₀, which are on the r²SCAN+rVV10 structures. Of the checks against measurements that bear on such cells, HSE06 passed 1 and missed none, as the members' records say."}, {"for": ["n = 1 in 8 formula units, Sr₈Ti₇GaHO₂₄", "n = 1 in 4 formula units, Sr₄Ti₃GaHO₁₂"], "about": "DFT in VASP at 0 K, in small ordered cells, from structures that the learned potential PET-MAD proposed. Each functional has its own relaxations, but for the hybrids and any G₀W₀, which are on the r²SCAN+rVV10 structures. Of the checks against measurements that bear on such cells, HSE06 passed 1 and missed none, as the members' records say. A doped cell is one arrangement in one shape of cell, either of which can decide the sign of a change."}], "members": [{"member": "n = 0", "note": "Its own record lists a doubt.", "PBEsol": 2.12, "LDA": 1.98, "HSE06": 3.49, "dielectric-dependent hybrid": 3.42}, {"member": "n = 1 in 8 formula units, Sr₈Ti₇GaHO₂₄", "note": "Its own record lists a doubt.", "PBEsol": 1.95, "LDA": 1.91, "HSE06": 3.42, "dielectric-dependent hybrid": 3.47}, {"member": "n = 1 in 4 formula units, Sr₄Ti₃GaHO₁₂", "note": "Its own record lists a doubt.", "PBEsol": 1.91, "LDA": 1.84, "HSE06": 3.39, "dielectric-dependent hybrid": 3.54}], "agreement": {"margin": 0.02, "all methods": {"on_each_member's_sign": {"agree": 3, "disagree": 0}, "on_each_pair's_order": {"agree": 0, "disagree": 3}}}}]}